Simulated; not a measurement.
{"formula": "Lu2SiO5", "space_group": "C2/c", "property": "point defect", "of": {"defect": "interstitial H"}, "method": {"name": "r²SCAN supercell at one k-point, searched from several starting structures in PBEsol, corrected for its size, and set against HSE06's band edges", "program": "VASP 6.6.1, with our DFT code for the band edges and the permittivity, and pydefect 0.10.1 for the correction", "known_error": "Hydrogen's levels were 0.07 eV from measured ones on average in eight semiconductors, though in wide gaps it came out deep where a shallow state is also seen; formation energies were 0.5 eV off for Schottky and Frenkel pairs, nearly all in halides, and a like calculation of neutral oxygen vacancies was 0.8 eV off."}, "notes": ["Charges from +1 to −1 were calculated, in a supercell of 96 atoms whose images lie 10.2 Å apart. There, at one mean-value k-point, away from Γ, VASP relaxed twelve defect structures with PBEsol, and then, with r²SCAN, the best at each charge that the defect held. A relaxation stops, often at its first step in the second functional, once it is predicted to gain under 4 meV more in the first or 8 meV in the second, and that gain is counted. One that runs out of steps may have up to 50 meV left. The size correction (after Kumagai and Oba) uses a static permittivity of 9.4 to 12.2 by axis.", "Only its likeliest places were calculated, so a lower one may have been missed. Only the nearest neighbours are listed, so longer bonds may be left out. HSE06 often makes so wide a gap too narrow, by a few tenths of an eV or, in the widest, by over 2 eV, so levels may lie further from one edge or both than is given, and one just inside the true gap may be missed. The edges' error also passes into the formation energies of charged states, and of those with a shallow or localised carrier.", "The remaining notes are on the crystal's structure and ground state.", "The gap in r²SCAN is typically 20 to 30% too narrow, by our tests."], "structure": {"cell": {"a": 14.256, "b": 6.641, "c": 10.225, "beta": 122.16}, "sites": [["Lu", "8f", 0.0371, 0.2438, 0.4675], ["Lu", "8f", 0.1408, 0.1225, 0.8371], ["Si", "8f", 0.1823, 0.4076, 0.3067], ["O", "8f", 0.0177, 0.0969, 0.8976], ["O", "8f", 0.0889, 0.4918, 0.1367], ["O", "8f", 0.1203, 0.2108, 0.325], ["O", "8f", 0.2018, 0.1502, 0.6769], ["O", "8f", 0.202, 0.4281, 0.9367]], "relaxed_in": "r²SCAN", "starting_structure": "a measured one from the Crystallography Open Database"}, "values": {"host_band_gap_eV": 6.25, "stable_charges": [1, -1], "transition_levels": [{"charges": "+1/-1", "above_valence_band_eV": 4.02, "below_conduction_band_eV": 2.23}], "formation_energy_with_fermi_level_at_valence_band_top_eV": {"+1": -1.97, "-1": 6.07}, "formation_energy_with_fermi_level_in_mid_gap_eV": 1.16, "growth_for_these_energies": {"favours_the_defect": "most", "chemical_potentials_from_elements_at_0_K_eV": {"H": -0.71}, "in_equilibrium_with": ["H₂ gas at 1000 K and 1 bar"]}}, "ground_state": {"method": "r²SCAN", "program": "our DFT code", "energy_above_hull_meV_per_atom": 0, "magnetic_order": "none"}, "notes_on_the_results": {"notes": ["Aligned by the mean electrostatic potential, HSE06's valence-band top lies 0.91 eV below r²SCAN's, and its conduction-band bottom 0.32 eV above r²SCAN's, whose gap is 5.02 eV with the supercell's settings. Unless it is said below, a deep level stays put while those edges move, so its depth changes by that edge's shift.", "The level (+1/−1) takes more than one electron at once (negative U), and there the charge 0 lies 1.00 eV higher.", "At a charge of +1, it has 1 O at 1.06 Å. At a charge of −1, it has 2 Lu at 2.24 Å and 6 O at 2.48 to 2.62 Å.", "With the Fermi level at the valence-band top, the formation energy is 3.05 eV at a charge of 0. By these runs that charge is never stable.", "H₂ is taken as no richer than at 1000 K and 1 bar, and all else is at 0 K. Steam and hydrogen's other gaseous compounds are counted only as solids at 0 K, so in a crystal that hydrogen reduces easily the true formation energy is higher. With the Fermi level less than 1.97 eV above the valence-band top, or less than 0.18 eV below the conduction-band bottom, its energy is below zero, so it would form until it had pushed the Fermi level back.", "The remaining notes are on the crystal's structure and ground state.", "An estimate puts this formula's other structure higher. It rests on a stored DFT result in our DFT code's r²SCAN."]}, "run_times": {"this_property": ["Our DFT code, r²SCAN single point (32 atoms, 30 k-points): 24 s on 4 vCPUs (AMD EPYC).", "Our DFT code, HSE06 single point (32 atoms, 16 k-points): 1.9 min on 16 vCPUs (AMD EPYC).", "Our DFT code, r²SCAN single point with band energies (32 atoms, 60 k-points, bands at 4 k-points): 16 s on 16 vCPUs (AMD EPYC).", "Our DFT code, r²SCAN DFPT Γ-point phonons, permittivity and Born charges with their ground state (32 atoms, 30 k-points, further k-points of its own for the field's response): 1.9 min on 16 vCPUs (AMD EPYC).", "pydefect, finite-size charge corrections, 12 runs: 2 s each on 4 vCPUs, summing to 24 s.", "Its runs, timed or not, include those on the perfect crystal, and any on an element, but not those behind its hull of competing phases."]}}